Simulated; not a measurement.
{"material": "TaCo₃ on Ge(111)", "family": "metallic compounds on silicon and germanium", "design": {"semiconductor": "Ge", "face": "(111)", "contact": "TaCo3"}, "method": "Our DFT code. The contact is strained by up to 7% to fit the semiconductor's face, in up to eight orientations. For each, the learned potential PET-MAD searches where the two crystals end and how their outer atoms lie. Cells are ranked by its interface energy plus its energy for straining 1 nm of the contact. The lowest four, of those within 0.4 J/m² of the lowest, are relaxed in r²SCAN with PAW at 480 eV. Each alternates semiconductor and contact, with no vacuum and two interfaces, which are searched separately. Unless the face is polar, its barrier is the mean of the two. The electrostatic potential in the semiconductor's middle places the bulk's HSE06 band edges against r²SCAN's Fermi level, and the result is the mean over the cells. A cell's k-mesh is shifted to leave out the zone's centre and its other high-symmetry points, so that r²SCAN's narrow gap holds the Fermi level back less. VASP supplied the edges' small steps from the k-mesh to the true extrema, and the valence edge's rise by spin–orbit coupling.", "check_against_measurements": {"summary": "This method failed its comparison with measurements on such contacts. Against published barriers of 12 compound contacts on Si and Ge, half of them sputtered nitrides and most with one reading, it was 0.30 eV off (root mean square). The difference between two contacts was 0.36 eV off, which is worse than the 0.26 eV of predicting none, and had the right sign in only 7 of 18 pairs that differ by 0.2 eV or more. Three of the nitrides, including the worst miss, had an amorphous layer at the interface, which the calculation lacks, but it fails without them too. SiGe and interface energies are unchecked. So these values are this method's, and aren't known to be a real contact's.", "properties": {}}, "known_limit": "In the comparison with measurements, six of the seven contacts on Ge whose electron barriers were calculated under 0.35 eV measure 0.49 to 0.60 eV. So a low calculated electron barrier on Ge, or a high one for holes, is probably not a real contact's.", "no_result": "3 of its 4 cells gave no result, as their electrons didn't reach self-consistency, their distances or energies were impossible, or their runs were lost.", "run_times": ["structure search with the learned potential PET-MAD, 4 runs (169 to 233 atoms): 563 to 1,868 s each on 16 vCPUs (AMD EPYC, Intel Xeon).", "r²SCAN relaxation in our DFT code (169 atoms): 9,767 s on 16 vCPUs (AMD EPYC).", "r²SCAN single point in our DFT code (169 atoms): 4,579 s on 60 vCPUs (AMD EPYC).", "r²SCAN relaxation in our DFT code, with no result: 12,080 s on 16 vCPUs (AMD EPYC).", "r²SCAN relaxation in our DFT code, 2 runs (231 to 233 atoms): 8,573 to 10,131 s each on 60 vCPUs (AMD EPYC, Intel Xeon).", "r²SCAN single point in our DFT code, with no result as it stopped with an error, 4 runs: 1,797 to 2,341 s each on 60 vCPUs (Intel Xeon)."]}